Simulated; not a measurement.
{"formula": "NiFe2O4", "space_group": "Imma", "property": "the optical frequencies, with the atoms that move in each", "method": {"name": "lattice dynamics at Γ, starting from the crystal as relaxed in revPBE", "program": "our DFT code", "run_in": "revPBE", "as_run": ["Our DFT code calculated the vibrations at Γ by perturbation theory in revPBE, for the relaxed crystal, in its magnetic order."], "in_general": "The harmonic frequencies at the zone centre of the primitive cell are calculated in the ground state's own method and magnetic order, for a metal or an insulator. They leave out the longitudinal shift, anharmonicity and the rest of the zone, so they can't show that a crystal is stable. Against 15 or more crystals' measurements, r²SCAN's and HSE06's highest frequency was typically 2 or 3% off, more if soft. Our DFT code gives the force constants, or VASP the forces on displaced atoms, from which our own scripts take them. The scripts impose the crystal's symmetry and the acoustic sum rule, and find the modes.", "caveats": ["The ground state's runs didn't search the filling of the open d or f shell, so a state of lower energy, perhaps with a gap, may have been missed.", "The real crystal is a cubic inverse spinel, with Ni and Fe mixed on the octahedral sites. This is an ordered model of it, in Imma, whose a and b axes lie at 45° to the cube's."]}, "notes": ["Our DFT code calculated the vibrations at Γ by perturbation theory in revPBE, for the relaxed crystal, in its magnetic order."], "structure": {"cell": {"a": 5.949, "b": 5.973, "c": 8.357}, "sites": [["Ni", "4a", 0, 0, 0], ["Fe", "4c", 0.25, 0.25, 0.25], ["Fe", "4e", 0, 0.25, 0.6232], ["O", "8h", 0, 0.0116, 0.2483], ["O", "8i", 0.2407, 0.25, 0.0075]], "relaxed_in": "revPBE", "starting_structure": "a calculated one from the Materials Project"}, "values": {"lowest_optical_vibration_at_Γ_in_cm⁻¹": 93, "highest_vibration_at_Γ_without_the_longitudinal_shift_in_cm⁻¹": 584}, "notes_on_the_results": {"notes": ["Optical vibrations at Γ in cm⁻¹, each with the element that has the largest share of its kinetic energy: 93 (87% Fe), 100 (98% Fe), 116 (80% Fe), 135 (50% Ni), 147 (72% Ni), 175 (89% Ni), 177 (50% Fe), 186 (55% Fe), 186 (76% Fe), 190 (76% Fe), 195 (76% Fe), 249 (76% O), 262 (100% O), 271 (99% O), 283 (99% O), 286 (49% Fe), 286 (98% O), 287 (100% O), 299 (52% Fe), 300 (75% Fe), 321 (70% Fe), 324 (64% O), 325 (68% O), 338 (90% O), 346 (83% O), 353 (84% O), 401 (89% O), 409 (89% O), 413 (87% O), 414 (99% O), 423 (99% O), 494 (85% O), 503 (87% O), 506 (89% O), 507 (86% O), 510 (88% O), 525 (90% O), 582 (100% O), 584 (98% O).", "Each element's frequency in cm⁻¹, if one of its atoms moved in every primitive cell, all in step, with the other atoms held, as a root mean square over sites and directions: Ni 218, Fe 239 and O 396. The root mean square of all the frequencies at Γ, with the three acoustic ones as zero, is 336 cm⁻¹."]}, "run_times": {"this_calculation": ["Our DFT code, revPBE DFPT Γ-point phonons with their ground state (14 atoms, 576 k-points, spin-polarised): 97 min on 16 vCPUs (AMD EPYC)."]}}